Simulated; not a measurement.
{"formula": "Pr2O3", "space_group": "Ia-3", "property": "elastic stiffness", "method": {"name": "r²SCAN, from the stresses under strains of about 1% with the atoms relaxed, at 0 K", "program": "our DFT code", "known_error": "In our tests of r²SCAN on semiconductors and insulators without moments, the bulk modulus was typically 6% from the measured one (167 crystals), and the shear modulus 4%, mostly too high (57)."}, "notes": ["The constants are the independent ones, in Voigt's notation.", "The first three moduli are a polycrystal's, as Hill's means of Reuss's and Voigt's bounds, and they give the sound speeds and the Debye temperature. The hydrostatic bulk modulus is a single crystal's, in the limit of zero pressure. The minimum conductivity is Cahill's estimate of what vibrations alone would carry in the same solid fully disordered, at high temperature, and isn't the crystal's.", "An elastically stable crystal can still have unstable vibrations.", "With 4f held in the core, any softening from those electrons' order or their response to a strain is left out. In our tests on 19 such crystals of trivalent lanthanides, eight of them elements, the bulk modulus was typically 4% from the measured one.", "The remaining notes are on the crystal's structure and ground state.", "Pr is calculated as trivalent, with its 4f electrons held in the core, so their moment and levels are left out. Its PAW file is pslibrary's, regenerated with an added f projector that was set by agreement with VASP.", "Pr's filled 4f level can really lie above the anions' bands, and narrow the gap greatly.", "The gap in r²SCAN is usually too narrow, unless a real 4f level lies inside it."], "structure": {"cell": {"a": 11.264}, "sites": [["Pr", "8a", 0, 0, 0], ["Pr", "24d", 0.2804, 0, 0.25], ["O", "48e", 0.1007, 0.1406, 0.6284]], "relaxed_in": "r²SCAN", "starting_structure": "a calculated one from the Materials Project"}, "values": {"bulk_modulus_GPa": 128, "shear_modulus_GPa": 49.8, "young_modulus_GPa": 132, "poisson_ratio": 0.33, "elastically_stable": true, "elastic_constants_GPa": {"C11": 181, "C12": 102, "C44": 57.7}, "density_g_per_cm3": 6.13, "hydrostatic_bulk_modulus_GPa": 128, "bulk_modulus_bounds_GPa": [128, 128], "shear_modulus_bounds_GPa": [49.0, 50.6], "universal_anisotropy_index": 0.16, "bulk_over_shear_modulus": 2.58, "young_moduli_along_x_y_z_GPa": [108, 108, 108], "linear_compressibilities_along_x_y_z_per_TPa": [2.6, 2.6, 2.6], "longitudinal_sound_speed_km_per_s": 5.63, "transverse_sound_speed_km_per_s": 2.85, "mean_sound_speed_km_per_s": 3.19, "debye_temperature_K": 364, "minimum_lattice_thermal_conductivity_W_per_m_K": 0.92}, "measured": ["Measured: density 6.32 g/cm³ (cubic, theoretical density).", "Measured: density 6.34 g/cm³ (bixbyite)."], "ground_state": {"method": "r²SCAN", "program": "our DFT code", "energy_above_hull_meV_per_atom": 0, "magnetic_order_without_4f_moments": "none"}, "run_times": {"this_property": ["Our DFT code, r²SCAN relaxation in a fixed cell for the elastic constants, 3 runs (40 atoms, 3×3×3 k-mesh): from 13 s (3 steps) to 38 s (4 steps) on 16 vCPUs (AMD EPYC), summing to 80 s."]}}